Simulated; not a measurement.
{"formula": "RbC2N3", "space_group": "P2_1/c", "property": "spin–orbit splittings at the band edges", "method": {"name": "r²SCAN with spin–orbit coupling", "program": "dft", "known_error": "In our tests on 11 semiconductors with no atom heavier than tellurium, r²SCAN's split-off energies were typically 5% under the measured ones (in Carrier and Wei, arXiv:cond-mat/0403409), while its gaps are usually too narrow, and its spin splittings have had only one test against measurement (Sakano et al., arXiv:1205.3005)."}, "notes": ["The bands, and so the gap, were made self-consistent with spin–orbit coupling, with no atom moved.", "The crystal has an inversion, which with time reversal keeps every level twofold, so no band's spins are split.", "Coordinates of k are in the reciprocal axes of the conventional cell.", "The remaining notes are on the crystal's structure and ground state.", "The gap in r²SCAN is typically 20 to 30% too narrow, by our tests."], "structure": {"cell": {"a": 3.906, "b": 12.36, "c": 25.413, "beta": 97.89}, "sites": [["Rb", "4e", 0.0494, 0.1496, 0.0146], ["Rb", "4e", 0.1408, 0.589, 0.0986], ["Rb", "4e", 0.4123, 0.0065, 0.2435], ["C", "4e", 0.048, 0.715, 0.7925], ["C", "4e", 0.1905, 0.2506, 0.7923], ["C", "4e", 0.2206, 0.6479, 0.3498], ["C", "4e", 0.2663, 0.6768, 0.8778], ["C", "4e", 0.3839, 0.4993, 0.4017], ["C", "4e", 0.4577, 0.631, 0.9642], ["N", "4e", 0.091, 0.1787, 0.7563], ["N", "4e", 0.089, 0.678, 0.3004], ["N", "4e", 0.1356, 0.6384, 0.8297], ["N", "4e", 0.2544, 0.5394, 0.3565], ["N", "4e", 0.2931, 0.1895, 0.3268], ["N", "4e", 0.3145, 0.7174, 0.3903], ["N", "4e", 0.3512, 0.6004, 0.9162], ["N", "4e", 0.4453, 0.1505, 0.4908], ["N", "4e", 0.4981, 0.0457, 0.941]], "relaxed_in": "r²SCAN", "starting_structure": "a calculated one from the Materials Project"}, "values": {"r²SCAN_gap_without_the_coupling_eV": 4.14, "r²SCAN_gap_with_the_coupling_eV": 4.14, "valence_top_at": "near k = (0, 0.42, 0)", "conduction_bottom_at": "zone-boundary point k = (0.5, 0, 0)", "valence_spin_splitting_meV": 0, "valence_spin_splitting_coefficient_α_eV_Å": 0, "conduction_spin_splitting_meV": 0, "conduction_spin_splitting_coefficient_α_eV_Å": 0}, "ground_state": {"method": "r²SCAN", "program": "dft", "energy_above_hull_meV_per_atom": 0, "magnetic_order": "none"}, "notes_on_the_results": {"notes": ["Without the coupling, neither edge is a threefold level that lies clear of the other bands, so no split-off energy is given."]}, "run_times": {"this_property": ["r²SCAN+SOC single point with band energies (72 atoms, 10 k-points, with a search for the band edges over many further k-points): 78 s on 16 vCPUs (AMD EPYC)."]}}